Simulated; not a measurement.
{"formula": "Nb3S5", "space_group": "P1", "property": "surface energy and work function", "of": {"face": "(1 -1 3)", "terminations": ["3 S (out of 5 S), with 5 Nb at 1.73 Å beneath it as cut", "2 S (out of 5 S), with NbS5 at 0.30 Å beneath it as cut"]}, "method": {"name": "r²SCAN on a slab", "program": "dft", "known_error": "In our r²SCAN tests, work functions were 0.2 eV too low on average and up to 0.7 (37 faces of 16 crystals), and five elements' mean surface energies within 21% of measurement; compounds' are untested."}, "notes": ["Those differ slightly, which adds to the error of any difference between the runs, and can by itself fail a check.", "The surface stress is rough: in our test on one face of a metal, it went from 0.8 to 1.9 N/m with the mesh and the thickness.", "The cut shares one plane's atoms unevenly between the two sides, and a face that ends in a whole plane can have very different values.", "The cut breaks 11.5 Nb–S (2.38 to 2.56 Å) and 10.0 Nb–Nb (3.23 to 3.40 Å) bonds per nm², for the two new faces together.", "The slab's two sides differ, so its energy and stress are their means, and any pair of numbers is in the order of the terminations.", "The slab is bare and stoichiometric. A learned potential (PET-OMat) chose its cut and starting positions, from which r²SCAN relaxed it, with its middle held. A reconstruction may have been missed, and no other thickness was tried."], "caution": "Some of these results are doubtful; see the notes after them.", "structure": {"cell": {"a": 5.837, "b": 7.149, "c": 7.919, "alpha": 108, "beta": 97.22, "gamma": 105.69}, "sites": [["Nb", "1a", 0, 0, 0], ["Nb", "1a", 0.0749, 0.3158, 0.7797], ["Nb", "1a", 0.198, 0.3944, 0.4002], ["Nb", "1a", 0.4052, 0.7924, 0.7971], ["Nb", "1a", 0.5998, 0.1948, 0.1931], ["Nb", "1a", 0.8027, 0.5901, 0.5963], ["S", "1a", 0.0358, 0.6514, 0.9101], ["S", "1a", 0.1035, 0.9506, 0.6919], ["S", "1a", 0.2344, 0.0426, 0.2971], ["S", "1a", 0.3026, 0.3556, 0.0934], ["S", "1a", 0.4515, 0.4376, 0.7014], ["S", "1a", 0.5008, 0.7468, 0.4949], ["S", "1a", 0.6345, 0.8435, 0.0995], ["S", "1a", 0.7029, 0.1535, 0.8904], ["S", "1a", 0.8197, 0.224, 0.4875], ["S", "1a", 0.9032, 0.5509, 0.2964]], "relaxed_in": "r²SCAN", "starting_structure": "a calculated one from the Materials Project", "slab": {"atoms": 80, "thickness_A": 11.3, "surface_cell": {"a": 7.91, "b": 16.84, "gamma": 102.6}}}, "values": {"mean_surface_energy_J_per_m2": 1.13, "work_function_eV": [5.43, 4.11], "mean_tensile_surface_stress_averaged_over_directions_N_per_m": 0.6, "outer_atoms_move_out_from_slab_middle_A": [{"S": -0.04}, {"S": {"least": 0.07, "greatest": 0.27}}]}, "ground_state": {"method": "r²SCAN", "program": "dft", "energy_above_hull_meV_per_atom": 0, "magnetic_order": "none"}, "notes_on_the_results": {"notes": ["Relaxing forms new Nb–S bonds of 2.66 Å in place of severed ones.", "It moves S atoms by up to 2.0 Å, so the values are of a face that has rearranged, and may no longer end as it was cut.", "Another cut of this face gives 1.02 J/m², as the mean of its two sides.", "The remaining notes are on the crystal's structure and ground state.", "The ground state's bands, in r²SCAN, touch or overlap only slightly, and that functional can close a real gap."]}, "run_times": {"this_property": ["The learned potential PET-OMat, first guess at the structure, which DFT may not use (16 atoms): 11 s on 4 vCPUs (Intel Xeon).", "The learned potential PET-OMat, screening and relaxations of candidate slabs, 3 runs (at most 112 atoms): from 74 s (1 face) to 6.1 min (22 faces) on 16 vCPUs (AMD EPYC), summing to 8.7 min.", "r²SCAN relaxation in a fixed cell, 4 runs (cell with vacuum): from 71 s (32 atoms, 35 k-points, 6 steps) to 4.0 min (80 atoms, 15 k-points, 8 steps) on 16 vCPUs (AMD EPYC), summing to 10 min.", "r²SCAN single point, 8 runs: from 64 s (16 atoms, 770 k-points) to 2.9 min (80 atoms, 28 k-points, cell with vacuum) on 16 vCPUs (AMD EPYC), summing to 15 min.", "r²SCAN relaxation in a fixed cell, 2 runs (80 atoms, 12 k-points, cell with vacuum): 46 min (12 steps) and 59 min (15 steps) on 16 vCPUs (AMD EPYC).", "r²SCAN single point, 2 runs (80 atoms, 24 k-points, cell with vacuum): 9.8 to 10 min each on 16 vCPUs (AMD EPYC).", "Together these used 42 vCPU-hours.", "These runs were for 6 cuts of its faces together."]}}